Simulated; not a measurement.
{"formula": "Zn4Ta2O9", "space_group": "P-3c1", "property": "surface energy and band edges", "of": {"face": "(1 0 -1 1)", "termination": "O (out of 3 O), with Zn (out of Zn2Ta) at 0.43 Å, O at 0.85 Å, 2 O at 1.30 Å, ZnTa (out of Zn2Ta) at 1.63 Å, 2 O (out of 3 O) at 2.10 Å and Zn2Ta at 2.53 Å beneath it as cut"}, "method": {"name": "r²SCAN on a slab, with HSE06 for the band edges that are marked so", "program": "dft", "known_error": "In our tests on ten faces, ionisation energies were on average 0.4 eV off in HSE06 and 0.8 in r²SCAN, and up to 1.1 and 1.7 too low (MgO), and seven faces' affinities 0.3 and 0.4 eV off on average, and up to 0.9 and 1.2; the surface energy is untested."}, "notes": ["The band edges are the crystal's own, and leave out the face's states in the gap.", "The cut isn't flat, but goes round some atoms.", "The cut breaks 23.4 Zn–O (1.99 to 2.31 Å) bonds per nm², for the two new faces together.", "The slab is bare and stoichiometric. A learned potential (PET-OMat) chose its cut and starting positions, from which r²SCAN relaxed it, with its middle held. A reconstruction may have been missed.", "The values leave out spin–orbit coupling.", "The remaining notes are on the crystal's structure and ground state.", "In a wide-gap oxide of Ti, V, Nb, Ta, Mo or W, the gap in r²SCAN is typically 0 to 15% below the measured edge of absorption, by our tests."], "caution": "Some of these results are doubtful; see the notes after them.", "values": {"surface_energy_J_per_m2": 0.97, "ionisation_energy_eV": 7.06, "electron_affinity_eV": 3.5, "ionisation_energy_hse06_eV": 7.86, "electron_affinity_hse06_eV": 3.09, "gap_at_face_eV": 3.27, "filled_surface_states_above_valence_top_eV": 0.29, "tensile_surface_stress_averaged_over_directions_N_per_m": 0.3, "outer_atoms_move_out_from_slab_middle_A": {"O": -0.11}}, "structure": {"cell": {"a": 5.172, "c": 14.151}, "sites": [["Zn", "4d", "1/3", "2/3", 0.0159], ["Zn", "4d", "1/3", "2/3", 0.3011], ["Ta", "4c", 0, 0, 0.1408], ["O", "6f", 0.2859, 0, 0.25], ["O", "12g", 0.022, 0.3415, 0.9158]], "relaxed_in": "r²SCAN", "starting_structure": "a calculated one from the Materials Project", "slab": {"atoms": 150, "thickness_A": 21.4, "surface_cell": {"a": 5.17, "b": 15.07, "gamma": 80.1}}}, "ground_state": {"method": "r²SCAN", "program": "dft", "energy_above_hull_meV_per_atom": 31, "magnetic_order": "none"}, "notes_on_the_results": {"notes": ["The surface stress isn't converged with thickness: a thinner slab gives 0.5 N/m."]}, "run_times": {"this_property": ["The learned potential PET-OMat, first guess at the structure, which DFT may not use (30 atoms): 9 s on 4 vCPUs (Intel Xeon).", "The learned potential PET-OMat, screening and relaxations of candidate slabs, 4 runs: from 2.0 min (at most 128 atoms, 1 face) to 11 min (at most 128 atoms, 11 faces) on 16 vCPUs, summing to 25 min.", "r²SCAN relaxation in a fixed cell (30 atoms, 16 k-points, cell with vacuum, 5 steps): 11 s on 4 vCPUs (AMD EPYC 9R45).", "r²SCAN relaxation in a fixed cell (90 atoms, 8 k-points, cell with vacuum, 6 steps): 48 s on 16 vCPUs (Intel Xeon 6975P-C).", "r²SCAN single point, 4 runs: from 8 s (30 atoms, 32 k-points) to 78 s (90 atoms, 8 k-points, cell with vacuum) on 4 vCPUs, summing to 2.9 min.", "r²SCAN relaxation in a fixed cell, 4 runs (cell with vacuum): from 8 s (60 atoms, 16 k-points, 6 steps) to 2.9 min (150 atoms, 8 k-points, 7 steps) on 16 vCPUs, summing to 6.8 min.", "r²SCAN single point, 6 runs (cell with vacuum): from 9 s (90 atoms, 3 k-points) to 2.5 min (150 atoms, 8 k-points) on 16 vCPUs, summing to 6.2 min.", "r²SCAN single point, 2 runs (30 atoms): 10 s (9 k-points, cell with vacuum) and 64 s (48 k-points) on 4 vCPUs (Intel Xeon).", "r²SCAN single point with band energies, 3 runs (cell with vacuum): from 32 s (60 atoms, 16 k-points, bands at 14 k-points) to 7.8 min (150 atoms, 8 k-points, bands at 22 k-points) on 16 vCPUs (Intel Xeon), summing to 12 min.", "r²SCAN single point with band energies (30 atoms, 36 k-points, bands at 1 k-point): 22 s on 4 vCPUs (Intel Xeon).", "HSE06 single point (30 atoms, 36 k-points): 22 s on 16 vCPUs (AMD EPYC).", "HSE06 single point, 3 runs (cell with vacuum): from 32 s (30 atoms, 9 k-points) to 3.6 min (90 atoms, 3 k-points) on 16 vCPUs (Intel Xeon), summing to 7.1 min.", "Together these used 16 vCPU-hours.", "These runs were for 3 cuts of its faces together."]}}